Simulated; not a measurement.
{"film": "amorphous In–Ga–Zn oxide (In:Ga:Zn = 2:2:1)", "defect": "one added Cl", "series": "Added Cl atoms in amorphous In–Ga–Zn oxide (In:Ga:Zn = 2:2:1), from site to site", "method": "Plane-wave PAW DFT in our DFT code, at the one k-point (¼, ¼, ¼) and at the film's own fixed lattice. r²SCAN found the structures, with the middle of a smooth cutoff at 330 eV in the searches and then at 540 eV. HSE06, DD-PBE0 and HISS are single points at those structures, at 510 eV. DD-PBE0 has 1/ε∞ = 0.278 of exact exchange, by the film's calculated ε∞, and HISS is a double range-separated hybrid. An even number of electrons was relaxed without spin, and then tested for a lower magnetic state in r²SCAN, but not in the hybrids. \"HSE06, relaxed\" is no single point, but has each structure converged again in HSE06. At each charge DFT relaxed starting structures about the site. Where a first round of those gave a form of the wanted sort, with an even number of electrons, a learned potential proposed more. The lowest form of that sort was taken, which needn't be the lowest in the cell. Where hops were searched, it then settled, step by step, into any lower minimum that it reaches with its charge kept, either over less than 0.2 eV or, if that minimum is no hop away, by a way no higher than its lowest hop. The film wasn't annealed about it. Only the ion Cl⁻ was searched, between the film's atoms or in the place of an O that it pushes out. The first starts lay within about 3.5 Å of the chosen O, and were followed wherever they relaxed to. A formation energy has the Fermi level at the same method's conduction edge, counts Cl from ½Cl₂ at rest, and has Kumagai and Oba's correction for a charge's images. The edges are from a 2×2×2 mesh through Γ. Electrons that spread over more than a quarter of the atoms are the band's, and give no value. Atoms' charges and spins, lengths and harmonic wavenumbers are r²SCAN's, the last with all but the defect's own atoms held. A free energy adds the ideal gases, those atoms' modes and an O₂'s spin states, less the chosen O's three modes for each O of the film that those atoms include or replace, and no other change in the film's vibrations or edges. To see whether the glass itself had relaxed, each of r²SCAN's forms was undone and relaxed, which can miss a gain. A form one hop away wasn't, and may include one. It's the end of a hop that was recorded, and others may end lower. In, Ga and Zn count as bonded to O, F or N within 2.65, 2.35 and 2.5 Å, and to Cl within 0.35 more. Two anions are bonded within 2.1 Å, or 2.3 with Cl. A metal's count of O leaves out an added O₂. Its bond to O is broken or made if it passes that length by 0.15 Å on both sides. Coordinates are in Å from the middle of the defect's anions, or from the O that has most of a lone hole, as are a form's distances to the chosen site and to other forms. The film's change leaves out any atom that is added or taken out, with its bonds.", "film's_making": "The film is modelled by 8 cubic, periodic and stoichiometric cells of 168 atoms, with no surface and no hydrogen of their own. A learned potential cooled each from a melt, at 10 K/ps from 1,900 to 700 K, at no pressure. r²SCAN relaxed the cells to zero pressure, though a cube keeps a shear stress of about 1 GPa, and aged them: it put a vacancy (neutral, and +2) or a proton at each O, or a hydride beside each metal atom, relaxed, undid that and relaxed again, and kept any form that was over 0.04 eV lower with no O–O or metal–metal bond. A wider search can still find lower ones. A sputtered or ALD film isn't made so, and its structure may differ.", "known_errors": "At 30 sites of ten such defects in three compositions, r²SCAN's search was repeated with up to twice the starts and other random shakes. Of their 55 forms, 51 kept their energy within 0.05 eV. The other four differed by 0.3 to 0.5 eV (20 to 35% of r²SCAN's mean gap), two each way, so a search can miss a lower form. In cells four times as large, relaxed again in r²SCAN at the lower cutoff and with no new search, 55 formation energies moved by 0.13 eV, and 39 levels by 0.12 (root mean squares; both about 9% of that gap). Those of charged added O, of two holes and of two trapped electrons moved by up to 0.5. At the same structures, 16 r²SCAN levels differed in VASP by 0.04 eV, and 47 formation energies by 0.08 (root mean squares; 3 and 6% of that gap).", "lab_check": "No energy or level of this defect in an amorphous film was compared with a measurement, so those and their trends with composition are unchecked. In crystals, the enthalpies of making ZnCl₂, GaCl₃ and InCl₃ from their metals' oxides and Cl₂, with O₂ given off, were compared with measured ones, at 298 K and with r²SCAN's harmonic modes. HSE06's were 0.06 eV off for each Cl (a root mean square; 25% of these small enthalpies), within our bar of 0.2 eV, r²SCAN's 28%, DD-PBE0's 24% and HISS's 9%. HSE06's changes between metals were off by 12% of the measured changes, within our bar of 50%. None has dispersion, which would lower these open crystals, so errors may cancel there. HSE06's gap of amorphous InGaZnO₄ is 21% under measured ones, and DD-PBE0's and HISS's are 8 to 9% over.", "cell": {"atoms": "In28 Ga28 Zn14 O98", "side_Å": 12.9, "film's_density_g/cm³": 5.88}, "site": "cell 2, site 108, an O that was chosen at random, apart from its cell's others", "cell's_gap_eV": {"r²SCAN": 1.3, "HSE06": 2.39, "DD-PBE0": 3.36, "HISS": 3.34, "HSE06, relaxed": 2.47}, "calculated_static_permittivity_in_the_correction": 12.5, "charges": [{"charge": "−1", "starting_structures": "54", "it_is": "a chloride ion", "its_anions": [{"atom": "Cl", "its_metals_(and_how_many_O_each_has)": "Ga at 2.49 Å (4 O), In at 2.67 Å (5 O), In at 2.82 Å (5 O), In at 2.83 Å (5 O)", "Bader_charge_e": -0.69}], "from_the_chosen_site_Å": 5.35, "film's_change": {"furthest_move": "O by 3.18 Å", "move_over_0.5_Å": "5 O, 1 Zn, 1 In and 1 Ga", "bonds_broken": "5 In–O, 3 Ga–O and 1 Zn–O", "bonds_made": "4 In–O and 2 Ga–O"}, "atoms_within_3.5_Å_xyz": "Cl 0.00 0.00 0.00; Ga -2.47 0.00 0.30; In -0.06 -0.54 2.62; In -0.50 -2.62 -0.90; In 2.27 1.44 0.89; Zn 2.01 -0.76 -1.95; O -2.37 -1.56 -0.77; O 2.54 0.92 -1.15; O 1.53 -2.35 -0.95; O -2.29 1.89 0.26; O 0.63 2.76 1.17; O -2.20 -0.89 1.95; Zn -1.41 2.19 -1.69; O 1.67 0.64 2.76; O -2.23 0.62 -2.51; O 1.18 -2.22 2.38", "its_own_atoms'_wavenumbers_cm⁻¹": [253, 209, 169], "formation_energy_eV": {"r²SCAN": -1.43, "HSE06": -1.34, "DD-PBE0": -1.82, "HISS": -2.02}, "of_which_the_images'_correction_in_r²SCAN_eV": 0.08, "to_add_for_a_free_energy_eV": {"against": "1 bar of Cl₂"}}], "notes": ["At charge −1, relaxing in HSE06 led to another structure, with a move of 0.7 Å, so that has no value."], "note_on_the_runs": "A run of rough relaxations has up to four, with the time of all and the steps of the longest.", "run_times": ["rough r²SCAN relaxations of a search, in our DFT code, 17 runs (168 to 169 atoms): 67 to 1,115 s each on 4 vCPUs (AMD EPYC, Intel Xeon).", "relaxations with a learned potential, and not DFT (169 atoms): 7 s on one shared H100.", "r²SCAN relaxation and single point, in our DFT code, 2 runs (168 to 169 atoms): 152 to 515 s each on 8 vCPUs (AMD EPYC, Intel Xeon).", "single points in HSE06, DD-PBE0, HISS, with the search for lower states, in our DFT code (169 atoms): 42 s on one H100.", "HSE06 relaxation and single point, in our DFT code (169 atoms): 25 s on one H100.", "r²SCAN force constants by finite differences, in our DFT code, 2 runs (168 to 169 atoms): 143 to 298 s each on 8 vCPUs (AMD EPYC).", "the molecule Cl₂ in each method, with its modes, in our DFT code (2 atoms): 482 s on 8 vCPUs (Intel Xeon).", "rough r²SCAN relaxations of a search, in our DFT code (168 atoms): 40 s on 8 vCPUs (AMD EPYC).", "single points in HSE06, DD-PBE0, HISS, with the search for lower states, in our DFT code (168 atoms): 48 s on one H200.", "HSE06 relaxation and single point, in our DFT code (168 atoms): 29 s on one H200.", "single points in r²SCAN, HSE06, DD-PBE0, HISS, with the search for lower states, in our DFT code (168 atoms): 144 s on one H200.", "single points in HSE06, with the search for lower states, in our DFT code (168 atoms): 38 s on one H200."]}